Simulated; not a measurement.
{"formula": "Ag2NiMnO4", "space_group": "P2/m", "property": "magnetic ground state among collinear orders", "method": {"name": "r²SCAN+U (U = 2.4 eV on Ni and 1.7 eV on Mn)", "program": "dft", "known_error": "On oxides and halides with a U in our tests, it told rightly whether a magnet has a net moment or is an antiferromagnet in 158 of 184, missed measured ordered moments by 0.3 μB on average, and gave an order to 10 of 11 that really have none. Its competing phases and elements may have used one too. Put on one zero, their energies agreed within 0.13 meV per atom in nine of ten, but about one magnetic run in fifty ended in another state."}, "notes": ["The moments are spins alone, and a site's is that within a sphere whose radius is about 0.4 of its atom's shortest bond.", "A label such as O1 counts that element's sites, in the structure's order.", "In our tests on oxides, the gap in r²SCAN with a U missed measured ones by 0.5 eV on average, and was about as often too wide as too narrow."], "caution": "Some of these results are doubtful; see the notes after them.", "structure": {"cell": {"a": 5.189, "b": 2.948, "c": 6.424, "beta": 106.51}, "sites": [["Ag", "1a", 0, 0, 0], ["Ag", "1e", 0.5, 0.5, 0], ["Ni", "1f", 0, 0.5, 0.5], ["Mn", "1g", 0.5, 0, 0.5], ["O", "2m", 0.1325, 0, 0.3378], ["O", "2n", 0.4094, 0.5, 0.6615]], "relaxed_in": "r²SCAN+U (U = 2.4 eV on Ni and 1.7 eV on Mn)", "starting_structure": "a calculated one, made by putting other elements into a structure from the Materials Project or the Crystallography Open Database and relaxing it with the learned potential PET-OMat"}, "values": {"magnetic_order": "antiferromagnetic", "kind_of_order_is_decided_in_this_method": true, "net_moment_μB_per_formula_unit": 0.0, "site_moments_μB": {"Ni": [1.66, -1.66], "Mn": [2.69, -2.69], "O1": [0.09, -0.09], "O2": [0.1, -0.1]}, "list_of_orders": [{"order": "the ground state's order (spins opposed in none of the Ni–Ni pairs at 2.95 Å, all of the Mn–Ni pairs at 2.98 Å, none of the Ni–Ni pairs at 5.18 Å and none of the Mn–Ni pairs at 6.39 Å)", "energy_meV_per_magnetic_atom": -23}, {"order": "Mn opposed to Ni (spins opposed in none of the Ni–Ni pairs at 2.95 Å, all of the Mn–Ni pairs at 2.98 Å, none of the Ni–Ni pairs at 5.18 Å and all of the Mn–Ni pairs at 6.39 Å)", "energy_meV_per_magnetic_atom": -21}, {"order": "spins opposed in none of the Ni–Ni pairs at 2.95 Å, none of the Mn–Ni pairs at 2.98 Å, none of the Ni–Ni pairs at 5.18 Å and all of the Mn–Ni pairs at 6.39 Å", "energy_meV_per_magnetic_atom": -0.7}, {"order": "spins opposed in all of the Ni–Ni pairs at 2.95 Å, half of the Mn–Ni pairs at 2.98 Å, none of the Ni–Ni pairs at 5.18 Å and half of the Mn–Ni pairs at 6.39 Å", "energy_meV_per_magnetic_atom": -0.6}, {"order": "parallel spins", "energy_meV_per_magnetic_atom": 0}]}, "ground_state": {"method": "r²SCAN+U", "program": "dft", "energy_above_hull_meV_per_atom": 0}, "notes_on_the_results": {"notes": ["By their coarse meshes of k-points, the list's energies can be several meV off.", "Spins are parallel out to 2.95 Å, and opposed in all of the Mn–Ni pairs at 2.98 Å.", "This is the lowest state found from 13 collinear starts. The list's distances and energies, per Ni or Mn atom, are from rougher runs with fewer k-points, on the structure relaxed from parallel spins. With the two compared states relaxed and with the full k-points, this state lies 24 meV per Ni or Mn atom below parallel spins. In rougher runs, whose k-points may differ, another magnetic order has nearly the lowest one's energy, and a gap in r²SCAN+U that is about 0.4 eV narrower. The list leaves out further states, from +1.8 up. In the list, the state at 0 is a metal."]}}